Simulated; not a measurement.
{"formula": "PtSb2", "space_group": "Pa-3", "property": "the elastic constants, and the bulk, shear and Young's moduli, in a hybrid", "method": {"name": "small strains in a hybrid, starting from the crystal as relaxed in HSEsol", "program": "dft", "run_in": "HSEsol", "as_run": ["The DFT code strained the relaxed crystal in HSEsol. Its stresses aren't corrected for its coarse k-mesh, since r²SCAN's gap is so narrow that a strain may close it."], "in_general": "The crystal is strained slightly along each independent direction, in the hybrid that relaxed it and its own magnetic order. Each cell's atoms are relaxed on a coarse k-mesh, and r²SCAN's change of stress on a fine one corrects for that, except in a magnetic or correlated insulator, or where a strain nearly closes r²SCAN's gap. The moduli are Hill's means at 0 K. The DFT code relaxes the crystal and each strained cell's atoms, and gives the stresses. Our own scripts combine them and fit the constants."}, "caution": "Some of these results are doubtful; see the notes after them.", "structure": {"cell": {"a": 6.414}, "sites": [["Pt", "4a", 0, 0, 0], ["Sb", "8c", 0.3753, 0.3753, 0.3753]], "relaxed_in": "HSEsol", "starting_structure": "a measured one from the Crystallography Open Database"}, "values": {"bulk_modulus_in_GPa": 135, "shear_modulus_in_GPa": 79, "Young's_modulus_in_GPa": 198}, "notes_on_the_results": {"notes": ["The DFT code strained the relaxed crystal in HSEsol. Its stresses aren't corrected for its coarse k-mesh, since r²SCAN's gap is so narrow that a strain may close it.", "Elastic constants in GPa (atoms relaxed under strains of about 1%): C₁₁ = 278, C₁₂ = 63.2, C₄₄ = 64.0.", "A polycrystal, by Hill's mean: bulk modulus 135 GPa, shear modulus 78.8 GPa, Young's modulus 198 GPa, Poisson's ratio 0.26."]}, "run_times": {"this_calculation": ["r²SCAN relaxation in a fixed cell for the elastic constants, 3 runs (12 atoms, 9×9×9 k-mesh): from 24 s (3 steps) to 90 s (4 steps) on 16 vCPUs, summing to 3.1 min.", "HSEsol relaxation in a fixed cell for the elastic constants, 3 runs (12 atoms, 32 k-points): from 46 s (3 steps) to 4.3 min (4 steps) on 16 vCPUs, summing to 8.0 min.", "Together these used 3.0 vCPU-hours."]}}